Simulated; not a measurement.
{"formula": "Cs2BeTiTe4", "space_group": "Fddd", "property": "electric field gradients and quadrupole couplings", "method": {"name": "r²SCAN+rVV10", "program": "dft", "known_error": "In our tests on 74 crystals, 83 quadrupole couplings of various elements lay typically 10% from the measured ones, and within 25% four times in five, though small ones can be far off."}, "notes": ["The gradients are for atoms at rest. Vzz is the tensor's principal value of largest size. A coupling is the size of eQVzz/h, for the isotope's tabulated quadrupole moment Q (Stone, IAEA, INDC(NDS)-0833, 2021).", "Spin–orbit coupling is left out, which can move the gradients at and beside Te. In our tests it moved some heavy elements' by next to nothing, and Bi's in Bi₂Se₃ by over half.", "The remaining notes are on the crystal's structure and ground state.", "The gap in r²SCAN+rVV10 is typically 20 to 30% too narrow, by our tests."], "values": {"sites": {"Cs": {"Vzz_1e21_V_per_m2": 3.3, "asymmetry": 0.66, "isotope": "133Cs", "quadrupole_coupling_size_MHz": 0.274, "highest_NQR_line_MHz": 0.056}, "Be": {"Vzz_1e21_V_per_m2": -0.041, "asymmetry": 0.47, "isotope": "9Be", "quadrupole_coupling_size_MHz": 0.052, "highest_NQR_line_MHz": 0.027}, "Ti": {"Vzz_1e21_V_per_m2": 0.43, "asymmetry": 0.62, "Vzz_axis": "along c", "isotope": "49Ti", "quadrupole_coupling_size_MHz": 2.59, "highest_NQR_line_MHz": 0.532}, "Te": {"Vzz_1e21_V_per_m2": 14.8, "asymmetry": 0.11}}}, "structure": {"origin_choice": 2, "cell": {"a": 6.17, "b": 14.896, "c": 26.816}, "sites": [["Cs", "16g", 0.125, 0.125, 0.4464], ["Be", "8a", 0.125, 0.125, 0.125], ["Ti", "8b", 0.125, 0.125, 0.625], ["Te", "32h", 0.1126, 0.2799, 0.3213]], "relaxed_in": "r²SCAN+rVV10", "starting_structure": "a calculated one from the Alexandria database"}, "ground_state": {"method": "r²SCAN+rVV10", "program": "dft", "energy_above_hull_meV_per_atom": 0, "magnetic_order": "none"}, "run_times": {"this_property": ["r²SCAN+rVV10 single point with electric field gradients (16 atoms, 80 k-points): 24 s on 16 vCPUs (Intel Xeon)."]}}